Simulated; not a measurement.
{"material": "amorphous SiO₂/largely crystalline HfO₂ with an oxide layer of 50% Ca and 50% Ta", "family": "dipole layers between amorphous silica and largely crystalline hafnia", "design": {"dopant": "Ta", "codopant": "Ca", "share": 50}, "added_cations_1e14_per_cm2": {"Ca": 3.63, "Ta": 3.63}, "method": "Learned potentials made this structure. NEP89 quenched the two films, and PET-MAD relaxed them, and then, with every mass set to 25 u, melted the middle of the stack at 5000 K, held it at 3200 K for 4.5 ps, cooled it to 1400 K in 9 ps and then to 100 K, and relaxed it. r²SCAN at 500 eV (PAW, Γ point, dipole correction) then relaxed it for up to 12 steps, towards 0.12 eV/Å. Atoms tagged 0 stayed where the potentials put them, and those tagged 2 moved as one body. The undoped stacks' and crystalline oxides' values were calculated beforehand in the DFT code, with the same PAW files. A threshold shift is the vacuum step of a blank, which is the same stack with a layer of HfO₂, less this stack's.", "check_against_measurements": "This method missed its check: for six elements, differences between mean shifts were 0.32 V off, where 0.25 was allowed and predicting no change gives 0.44. That supports a large change's direction, and not its size. The other quantities are unchecked. No measured shift was compared for Ca.", "limits": "There is no silicon channel, gate metal or fixed charge, and the layer was put at the interface by hand. The potentials have no explicit long-range electrostatics. PET-MAD's energies favour large dipoles more than r²SCAN's do, so it probably exaggerates differences between layers. The slab's free faces can set its gap. The melt's height is fixed by an assumed volume for each oxide, which the added thickness mostly repeats.", "note": "This is one small glass. Its step scatters from glass to glass by 0.6 to 1.2 V, depending on the layer, so only the mean of many is a prediction. A state's shares are as the DFT code divides it among the atoms, and another division would give other shares.", "zero_of_the_shifts": "The blank only adds HfO₂ to HfO₂, which should shift nothing, yet its vacuum step lies 0.26 ± 0.05 V from that of the stack with no layer, for an unknown cause. So the zero of these shifts is unsure by about that much, and those from the blank were mostly more negative than the measured ones.", "threshold_shift_of_all_cells_V": {"mean": -0.554, "standard_error": 0.076, "cells": 128, "mean_from_the_stack_with_no_layer": -0.289}, "r2SCAN": {"vacuum_step_hafnia_less_silica_eV": -0.757, "slab_gap_eV": 3.852, "highest_filled_state_shares": {"Si": 0.04, "O": 0.94, "Hf": 0.0, "Ta": 0.0, "Ca": 0.01}, "lowest_empty_state_shares": {"Si": 0.0, "O": 0.38, "Hf": 0.11, "Ta": 0.49, "Ca": 0.01}, "threshold_shift_V": 0.136, "largest_force_left_eV_per_angstrom": 0.089, "dopants": {"Ca": {"effective_coordination_number": 4.58, "oxygen_bond_angstrom": 2.342, "share_of_its_oxygens_on_Si": 0.38, "share_of_its_oxygens_on_Hf": 0.5}, "Ta": {"effective_coordination_number": 4.95, "oxygen_bond_angstrom": 1.931, "share_of_its_oxygens_on_Si": 0.3, "share_of_its_oxygens_on_Hf": 0.6}}, "Si_O_Si_bridges": 42, "oxygens_on_one_Si": 12, "O_O_bonds": 0}, "structure_from_the_learned_potentials": {"cell_angstrom": [10.5, 10.5, 30.0], "elements": "Si O O Si Si O O O O Si O O O Si O Si O Si O O O O Si O Si Si Si Si O O Si O O O Si Si Si Si O O O O Si O O O Si O O O O O O O O Si O O O O O O O O O Si O Si O Si O Si O O O Hf O O Hf O Hf Hf Hf O O Hf Hf O Hf O O O Hf O Hf O O O O O Hf Hf O O Hf O Hf O O O O O O Hf Hf O O Hf O O O O O Hf O Hf O O O Hf O Hf O O O Hf Hf O O Hf O O O O O Ta O O O O Ta Ca Ta O Ca O O O O Ca O O Ca O O Ta", "tags": "0111101011101010110111000111001100110100100001010011111111011110001000012122112121212112222112111121222122111121111221221211222222122112121121211111111111111111111111", "positions_angstrom": [[6.169, 8.598, 8.817], [9.062, 0.497, 10.053], [9.81, 2.97, 10.371], [9.396, 9.931, 11.226], [7.963, 1.344, 13.208], [3.147, 6.063, 7.058], [2.672, 5.921, 11.816], [7.966, 6.501, 6.315], [5.67, 8.552, 10.358], [5.88, 5.883, 10.965], [1.41, 10.333, 13.932], [3.481, 0.656, 8.478], [8.079, 1.252, 14.82], [1.668, 5.991, 7.748], [6.15, 4.37, 11.488], [1.436, 3.488, 6.449], [0.458, 9.971, 11.547], [1.448, 0.375, 12.475], [7.749, 8.847, 9.009], [6.824, 6.788, 18.64], [5.047, 1.136, 10.496], [3.195, 8.229, 10.785], [9.06, 3.06, 6.795], [9.16, 4.525, 7.439], [2.323, 1.757, 8.666], [10.313, 2.997, 11.933], [5.621, 3.322, 12.622], [3.047, 6.688, 10.397], [2.502, 4.258, 5.436], [5.231, 5.897, 5.658], [8.371, 7.543, 9.771], [9.087, 2.567, 12.974], [0.892, 1.212, 9.187], [1.892, 6.64, 9.228], [4.302, 4.521, 15.093], [2.047, 2.529, 15.956], [6.396, 6.218, 6.802], [10.324, 5.642, 13.469], [6.425, 4.864, 7.739], [9.197, 1.808, 7.828], [3.353, 1.363, 18.854], [5.918, 7.503, 7.658], [6.14, 3.351, 7.162], [2.119, 2.193, 7.113], [5.834, 2.175, 8.232], [2.891, 2.598, 9.958], [3.899, 4.96, 6.086], [1.114, 6.637, 13.756], [10.445, 3.09, 5.854], [4.702, 3.563, 6.413], [10.313, 4.977, 15.031], [2.961, 0.45, 11.791], [0.222, 4.471, 12.412], [8.453, 10.438, 12.513], [4.523, 5.99, 10.022], [3.682, 1.764, 11.146], [4.126, 2.828, 12.251], [6.595, 2.015, 12.694], [7.493, 2.953, 6.28], [5.564, 6.82, 12.289], [7.25, 6.451, 10.273], [8.987, 6.382, 13.182], [5.468, 1.71, 17.534], [9.209, 6.753, 8.646], [0.376, 6.528, 6.828], [5.028, 0.92, 8.896], [9.088, 8.337, 11.005], [9.854, 1.72, 9.311], [5.696, 10.062, 8.396], [9.309, 6.097, 7.198], [1.32, 4.409, 7.809], [2.667, 6.58, 13.302], [7.346, 10.165, 22.746], [5.032, 4.941, 16.458], [2.092, 2.429, 24.512], [5.596, 3.801, 23.036], [0.636, 2.294, 15.23], [1.283, 6.948, 17.406], [3.848, 6.384, 24.139], [2.953, 9.047, 16.865], [2.096, 3.799, 23.039], [6.946, 5.622, 16.757], [9.095, 9.051, 23.039], [5.624, 6.676, 20.804], [5.599, 5.239, 24.563], [7.234, 0.137, 20.524], [0.256, 5.598, 20.634], [7.344, 7.639, 22.555], [0.348, 6.386, 24.139], [0.343, 7.638, 22.555], [9.096, 7.68, 24.512], [5.652, 4.178, 20.91], [2.275, 8.184, 18.721], [5.598, 10.489, 24.562], [1.929, 2.869, 19.363], [4.134, 9.506, 18.975], [0.062, 1.742, 19.439], [9.099, 9.908, 20.907], [2.093, 7.679, 24.514], [9.005, 5.933, 17.358], [2.095, 9.05, 23.04], [7.348, 6.386, 24.138], [3.841, 7.638, 22.556], [9.017, 2.33, 17.139], [0.346, 1.136, 24.137], [0.346, 10.164, 22.749], [0.479, 10.493, 20.376], [1.791, 3.114, 17.413], [2.194, 9.254, 20.822], [8.938, 4.062, 20.9], [0.342, 2.388, 22.553], [1.935, 6.606, 20.114], [2.786, 1.055, 16.134], [9.208, 2.99, 15.32], [9.126, 3.088, 18.983], [9.096, 10.489, 24.562], [3.839, 2.388, 22.553], [5.601, 2.857, 19.197], [0.348, 4.915, 22.749], [2.097, 10.488, 24.563], [2.027, 1.302, 20.883], [5.593, 2.431, 24.508], [2.112, 4.214, 20.975], [3.802, 5.51, 20.436], [2.099, 5.238, 24.564], [3.846, 1.137, 24.137], [9.093, 2.431, 24.508], [3.846, 4.914, 22.749], [5.594, 7.68, 24.511], [9.096, 3.802, 23.037], [6.909, 9.513, 18.895], [7.347, 1.137, 24.135], [3.845, 10.164, 22.749], [7.202, 4.21, 18.758], [5.457, 9.937, 16.354], [5.595, 9.052, 23.038], [3.725, 0.296, 20.616], [7.341, 2.39, 22.552], [5.591, 9.301, 20.994], [7.371, 5.535, 20.412], [9.097, 5.239, 24.562], [6.674, 7.152, 15.609], [7.347, 4.916, 22.747], [9.797, 8.142, 15.636], [0.793, 9.566, 18.641], [5.633, 8.045, 19.408], [4.079, 6.997, 18.861], [3.364, 8.049, 13.377], [3.857, 3.997, 19.134], [3.567, 5.859, 14.464], [4.758, 8.549, 12.028], [7.834, 8.048, 13.917], [10.342, 6.537, 16.318], [7.667, 1.692, 19.376], [7.338, 0.592, 17.035], [7.763, 4.269, 15.592], [0.29, 4.336, 19.106], [5.464, 1.347, 20.547], [5.444, 4.032, 14.045], [4.639, 8.087, 15.341], [5.775, 9.347, 13.318], [0.981, 1.94, 12.195], [0.992, 9.891, 15.944], [3.12, 3.433, 15.158], [9.084, 6.579, 20.415], [4.07, 0.226, 17.28]]}, "structure_after_r2SCAN": {"cell_angstrom": [10.5, 10.5, 30.0], "elements": "Si O O Si Si O O O O Si O O O Si O Si O Si O O O O Si O Si Si Si Si O O Si O O O Si Si Si Si O O O O Si O O O Si O O O O O O O O Si O O O O O O O O O Si O Si O Si O Si O O O Hf O O Hf O Hf Hf Hf O O Hf Hf O Hf O O O Hf O Hf O O O O O Hf Hf O O Hf O Hf O O O O O O Hf Hf O O Hf O O O O O Hf O Hf O O O Hf O Hf O O O Hf Hf O O Hf O O O O O Ta O O O O Ta Ca Ta O Ca O O O O Ca O O Ca O O Ta", "tags": "0111101011101010110111000111001100110100100001010011111111011110001000012122112121212112222112111121222122111121111221221211222222122112121121211111111111111111111111", "positions_angstrom": [[6.169, 8.598, 8.817], [9.037, 0.519, 10.05], [9.794, 3.0, 10.337], [9.352, 9.988, 11.253], [7.888, 1.433, 13.202], [3.147, 6.063, 7.058], [2.623, 6.007, 11.801], [7.966, 6.501, 6.315], [5.662, 8.59, 10.355], [5.865, 5.977, 11.012], [1.427, 10.512, 13.969], [3.481, 0.656, 8.478], [7.995, 1.364, 14.816], [1.668, 5.991, 7.748], [6.118, 4.476, 11.566], [1.436, 3.488, 6.449], [0.395, 10.088, 11.629], [1.409, 0.52, 12.502], [7.749, 8.847, 9.009], [6.54, 6.948, 18.655], [5.024, 1.155, 10.499], [3.18, 8.295, 10.72], [9.06, 3.06, 6.795], [9.16, 4.525, 7.439], [2.323, 1.757, 8.666], [10.244, 3.094, 11.914], [5.534, 3.425, 12.664], [3.042, 6.742, 10.386], [2.502, 4.258, 5.436], [5.231, 5.897, 5.658], [8.386, 7.564, 9.779], [9.005, 2.639, 12.923], [0.892, 1.212, 9.187], [1.892, 6.64, 9.228], [4.136, 4.669, 15.098], [1.849, 2.734, 15.977], [6.396, 6.218, 6.802], [10.192, 5.774, 13.44], [6.425, 4.864, 7.739], [9.197, 1.808, 7.828], [3.103, 1.561, 18.876], [5.918, 7.503, 7.658], [6.14, 3.351, 7.162], [2.119, 2.193, 7.113], [5.834, 2.175, 8.232], [2.897, 2.643, 9.915], [3.899, 4.96, 6.086], [0.989, 6.774, 13.675], [10.445, 3.09, 5.854], [4.702, 3.563, 6.413], [10.173, 5.141, 15.011], [2.901, 0.538, 11.77], [0.07, 4.595, 12.379], [8.361, 10.513, 12.507], [4.523, 6.042, 10.046], [3.664, 1.824, 11.125], [4.073, 2.908, 12.216], [6.506, 2.116, 12.74], [7.493, 2.953, 6.28], [5.523, 6.943, 12.31], [7.247, 6.499, 10.303], [8.848, 6.519, 13.184], [5.227, 1.899, 17.56], [9.209, 6.753, 8.646], [0.376, 6.528, 6.828], [5.028, 0.92, 8.896], [9.098, 8.389, 11.0], [9.854, 1.72, 9.311], [5.696, 10.062, 8.396], [9.309, 6.097, 7.198], [1.32, 4.409, 7.809], [2.553, 6.704, 13.264], [7.048, 10.348, 22.759], [4.851, 5.076, 16.474], [1.794, 2.612, 24.525], [5.298, 3.984, 23.05], [0.444, 2.456, 15.243], [1.049, 7.168, 17.352], [3.55, 6.568, 24.152], [2.716, 9.252, 16.874], [1.798, 3.982, 23.052], [6.744, 5.812, 16.76], [8.797, 9.234, 23.052], [5.33, 6.851, 20.823], [5.3, 5.422, 24.576], [6.95, 0.301, 20.535], [-0.037, 5.772, 20.647], [7.046, 7.822, 22.568], [0.05, 6.569, 24.152], [0.045, 7.821, 22.568], [8.797, 7.864, 24.525], [5.38, 4.348, 20.922], [1.997, 8.376, 18.715], [5.299, 10.672, 24.575], [1.653, 3.065, 19.366], [3.869, 9.696, 18.998], [-0.207, 1.922, 19.434], [8.819, 10.108, 20.922], [1.795, 7.862, 24.527], [8.782, 6.222, 17.315], [1.797, 9.233, 23.054], [7.049, 6.569, 24.151], [3.542, 7.821, 22.569], [8.787, 2.53, 17.143], [0.048, 1.32, 24.15], [0.048, 10.347, 22.762], [0.199, 10.686, 20.385], [1.564, 3.345, 17.417], [1.91, 9.455, 20.834], [8.654, 4.238, 20.916], [0.044, 2.571, 22.566], [1.63, 6.798, 20.098], [2.568, 1.265, 16.19], [9.026, 3.166, 15.332], [8.852, 3.261, 19.006], [8.798, 10.672, 24.576], [3.541, 2.571, 22.566], [5.342, 3.036, 19.222], [0.049, 5.098, 22.762], [1.798, 10.671, 24.576], [1.747, 1.507, 20.886], [5.295, 2.614, 24.521], [1.817, 4.412, 20.982], [3.505, 5.7, 20.444], [1.8, 5.421, 24.577], [3.548, 1.32, 24.15], [8.795, 2.614, 24.521], [3.548, 5.097, 22.762], [5.295, 7.863, 24.524], [8.798, 3.985, 23.05], [6.635, 9.682, 18.911], [7.048, 1.32, 24.148], [3.547, 10.347, 22.762], [6.951, 4.391, 18.763], [5.227, 10.144, 16.371], [5.297, 9.235, 23.051], [3.437, 0.488, 20.644], [7.043, 2.573, 22.565], [5.308, 9.467, 21.006], [7.083, 5.711, 20.436], [8.799, 5.422, 24.576], [6.454, 7.336, 15.613], [7.049, 5.1, 22.76], [9.604, 8.368, 15.564], [0.53, 9.77, 18.645], [5.356, 8.217, 19.423], [3.792, 7.186, 18.878], [3.26, 8.171, 13.302], [3.588, 4.194, 19.16], [3.428, 6.013, 14.457], [4.696, 8.659, 11.998], [7.676, 8.185, 13.932], [10.127, 6.754, 16.253], [7.394, 1.859, 19.384], [7.1, 0.773, 17.047], [7.605, 4.473, 15.591], [0.001, 4.521, 19.106], [5.192, 1.518, 20.567], [5.279, 4.137, 14.072], [4.437, 8.332, 15.326], [5.654, 9.486, 13.316], [0.949, 2.085, 12.209], [0.769, 10.133, 15.936], [2.924, 3.61, 15.156], [8.789, 6.749, 20.428], [3.836, 0.416, 17.323]]}, "run_times": ["melt and quench of 2 cells with the learned potential PET-MAD, 64 runs (166 atoms): 2,098 to 5,606 s each on 4 vCPUs (AMD EPYC, Intel Xeon).", "r²SCAN relaxation, 128 runs (166 atoms): 123 to 838 s each on 16 vCPUs (AMD EPYC, Intel Xeon).", "HSE06 single point, 4 runs (166 atoms): 647 to 908 s each on 16 vCPUs (AMD EPYC, Intel Xeon)."]}